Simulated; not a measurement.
{"material": "amorphous In₅₄Ga₁₉Al₁₄Sn₁₃ oxide", "family": "amorphous oxide semiconductors", "design": {"base": "In", "second": "Al", "second_percent": 14, "third": "Sn", "third_percent": 13, "fourth": "Ga", "fourth_percent": 19}, "nominal_atomic_percent": {"Al": 5.46, "Ga": 7.41, "In": 21.05, "O": 61.01, "Sn": 5.07}, "method": "One cell of this glass, which learned potentials quenched from the melt and DFT then relaxed. One cell's values scatter about the glass's. Springs kept the hot anions from pairing. So fast a quench leaves more disorder than a real glass has, and the composition may really crystallise or unmix. VASP then calculated the cells in r²SCAN+rVV10 at one k-point, without spin. A cell counts as relaxed if no force is over 0.15 eV/Å. A learned potential proposes how the ions follow a strain or a field, and directions in which it slides are pinned. That can leave one cell's modulus a fifth too high. The moduli are Voigt's averages, an upper bound. Neighbours are counted within 1.32 times the cation's usual distance to its three nearest anions, and their means are over the cations. The mean bond length averages each kind of bond's median. The formation energy is from the elements' crystals and molecules, whose runs had their own cutoff and k-meshes, with no correction. The electrons' responses are plain r²SCAN's. The spectrum is of independent electrons on a finer mesh, with the empty bands raised by HSE06's shift. Tauc's line is fitted where α is 30,000 to 200,000 per cm, and no gap is given where it ends well below the cells' lowest transitions. The index is at 633 nm, from ε∞ in a finite field, with that spectrum's dispersion.", "check_against_measurements": {"summary": "Against measurements on dense films and bulk glasses of oxides and oxynitrides, this method's mean error, and its root-mean-square error in a change, were: density 1% low and 5% (45 cases); Young's modulus 18% low and 21% (29 cases); index 1% high and 3% (34 cases); dielectric constant κ 3% low and 37% (76 cases); Tauc gap 13% low and 23% (31 cases, and 1 with no value). Over amorphous materials of all sorts, they were 1% high and 2% for 50 bond lengths, and 1% high and 13% for 53 coordination numbers. No formation energy or thermal conductivity was compared.", "properties": {"density": {"bar": "met", "least_change_taken_as_resolved": "12%"}, "Young's modulus": {"bar": "missed, with an error in a change of 21% (23% among films), against a bar of 11% and 64% for predicting no change", "least_change_taken_as_resolved": "26%"}, "refractive index": {"bar": "missed, with an error in a change of 4.1% among films, against a bar of 3.5% and 19% for predicting no change", "least_change_taken_as_resolved": "7%"}, "dielectric constant κ": {"bar": "missed, with an error in a change of 37% (45% among films), against a bar of 15% and 90% for predicting no change", "least_change_taken_as_resolved": "57%"}, "mean bond length": {"bar": "missed, with an error in a change of 2.7% among films, against a bar of 2% and 22% for predicting no change", "least_change_taken_as_resolved": "4%"}, "mean coordination number": {"bar": "missed, with an error in a change of 13% (15% among films), against a bar of 10% and 69% for predicting no change", "least_change_taken_as_resolved": "17%"}}}, "atoms_in_the_cell": {"Al": 6, "Ga": 7, "In": 21, "O": 61, "Sn": 5}, "density_g_per_cm3": 6.088, "youngs_modulus_gpa": 118.331, "mean_coordination": 5.333, "mean_bond_length_angstrom": 2.068, "formation_energy_ev_per_atom": -2.031, "bulk_modulus_gpa": 105.813, "shear_modulus_gpa": 45.04, "failures": [], "structure_from_the_learned_potential": {"cubic_cell_side_angstrom": 10.834, "positions_angstrom": {"Al": [[0.806, 1.309, 1.848], [9.674, 2.935, 8.978], [2.114, 8.919, 4.821], [0.368, 0.18, 4.541], [5.46, 6.402, 7.444], [3.553, 2.062, 0.956]], "Ga": [[8.217, 6.871, 7.086], [10.678, 10.669, 10.181], [4.36, 3.395, 6.517], [3.512, 0.056, 6.386], [3.611, 1.504, 8.949], [8.035, 0.189, 2.451], [6.84, 4.278, 5.215]], "In": [[7.89, 5.499, 10.684], [9.809, 3.957, 5.86], [1.209, 5.877, 2.952], [4.697, 9.896, 0.161], [3.414, 6.228, 5.442], [0.083, 8.746, 2.027], [7.836, 6.604, 2.977], [9.493, 3.319, 2.581], [6.615, 9.143, 5.167], [4.105, 0.764, 3.55], [6.469, 10.584, 8.425], [4.835, 4.475, 2.358], [1.934, 3.29, 4.731], [1.975, 7.055, 0.065], [0.528, 0.917, 7.456], [1.331, 5.307, 7.794], [8.206, 1.235, 5.744], [6.965, 3.425, 8.161], [2.784, 8.64, 8.311], [6.608, 2.028, 0.48], [4.531, 4.706, 10.025]], "O": [[0.559, 10.639, 0.996], [6.227, 8.067, 3.365], [3.778, 2.408, 5.02], [3.278, 8.559, 10.282], [6.254, 2.784, 6.253], [8.638, 5.016, 1.795], [4.558, 1.105, 10.63], [9.635, 8.215, 6.978], [9.066, 9.712, 9.746], [10.648, 1.23, 3.288], [6.095, 4.142, 0.475], [10.154, 0.27, 5.923], [6.732, 10.617, 1.078], [4.897, 10.596, 5.222], [4.141, 9.86, 2.147], [4.536, 3.088, 8.404], [0.051, 8.033, 0.04], [0.965, 5.448, 0.937], [1.193, 7.205, 8.617], [8.292, 1.837, 1.702], [2.664, 4.473, 6.451], [8.717, 6.787, 8.995], [6.066, 5.445, 8.817], [10.558, 5.764, 6.437], [8.358, 3.743, 9.753], [7.557, 0.026, 4.152], [3.379, 3.829, 0.856], [5.015, 2.18, 2.154], [6.527, 7.677, 6.921], [2.072, 7.763, 2.184], [2.326, 2.033, 10.267], [0.229, 4.193, 3.84], [8.93, 2.628, 7.373], [2.591, 5.238, 9.612], [1.49, 7.177, 5.047], [0.559, 2.64, 6.137], [7.402, 10.409, 6.7], [4.333, 10.615, 8.217], [7.888, 5.05, 6.611], [6.227, 9.068, 9.817], [6.917, 1.571, 9.274], [2.195, 10.83, 4.542], [3.056, 4.992, 3.684], [2.337, 9.424, 6.518], [6.382, 5.06, 3.631], [8.316, 7.337, 4.972], [2.488, 1.538, 2.252], [10.215, 6.994, 3.158], [3.722, 8.12, 4.502], [4.42, 6.397, 1.4], [5.191, 5.148, 6.134], [0.332, 9.247, 4.203], [0.729, 9.882, 8.74], [3.82, 7.002, 7.447], [7.432, 7.22, 0.918], [8.942, 9.482, 1.917], [8.393, 3.124, 4.555], [2.575, 1.344, 7.379], [0.185, 2.763, 1.08], [0.248, 4.009, 9.053], [10.411, 1.4, 9.292]], "Sn": [[10.263, 8.137, 8.918], [7.779, 9.036, 0.295], [4.316, 7.931, 2.626], [1.429, 3.827, 10.726], [10.323, 7.481, 5.181]]}}, "structure_relaxed_by_dft": {"cubic_cell_side_angstrom": 10.81, "positions_angstrom": {"Al": [[0.803, 1.312, 1.852], [9.643, 2.928, 8.957], [2.113, 8.901, 4.802], [0.356, 0.167, 4.531], [5.44, 6.402, 7.439], [3.548, 2.057, 0.956]], "Ga": [[8.195, 6.859, 7.08], [10.657, 10.656, 10.167], [4.337, 3.376, 6.512], [3.536, 0.052, 6.382], [3.62, 1.513, 8.936], [8.009, 0.187, 2.437], [6.815, 4.265, 5.204]], "In": [[7.874, 5.485, 10.66], [9.781, 3.947, 5.853], [1.201, 5.852, 2.95], [4.693, 9.878, 0.148], [3.412, 6.209, 5.424], [0.078, 8.717, 2.028], [7.821, 6.589, 2.963], [9.462, 3.311, 2.582], [6.613, 9.109, 5.143], [4.106, 0.761, 3.54], [6.478, 10.522, 8.405], [4.82, 4.448, 2.359], [1.929, 3.263, 4.713], [1.966, 7.032, 0.06], [0.55, 0.928, 7.441], [1.33, 5.297, 7.768], [8.177, 1.229, 5.741], [6.921, 3.406, 8.151], [2.766, 8.636, 8.295], [6.602, 2.037, 0.464], [4.527, 4.768, 10.043]], "O": [[0.57, 10.609, 1.012], [6.204, 8.041, 3.333], [3.777, 2.398, 4.989], [3.259, 8.546, 10.267], [6.229, 2.753, 6.235], [8.637, 5.013, 1.788], [4.558, 1.115, 10.609], [9.618, 8.208, 6.966], [9.04, 9.702, 9.717], [10.612, 1.229, 3.285], [6.091, 4.144, 0.486], [10.137, 0.276, 5.922], [6.712, 10.591, 1.056], [4.904, 10.559, 5.203], [4.131, 9.843, 2.134], [4.545, 3.108, 8.409], [0.033, 8.006, 0.045], [0.956, 5.432, 0.936], [1.183, 7.192, 8.593], [8.276, 1.838, 1.687], [2.659, 4.457, 6.427], [8.702, 6.772, 8.988], [6.063, 5.461, 8.811], [10.527, 5.759, 6.416], [8.324, 3.72, 9.744], [7.547, 0.014, 4.142], [3.369, 3.818, 0.849], [5.015, 2.173, 2.151], [6.504, 7.678, 6.916], [2.065, 7.745, 2.186], [2.31, 2.015, 10.247], [0.225, 4.173, 3.838], [8.899, 2.613, 7.358], [2.58, 5.221, 9.579], [1.492, 7.159, 5.045], [0.569, 2.654, 6.15], [7.409, 10.362, 6.682], [4.33, 10.573, 8.212], [7.871, 5.035, 6.599], [6.21, 9.004, 9.787], [6.902, 1.545, 9.242], [2.181, 10.794, 4.499], [3.058, 4.977, 3.667], [2.329, 9.417, 6.496], [6.363, 5.054, 3.617], [8.281, 7.341, 4.958], [2.48, 1.557, 2.259], [10.182, 6.964, 3.157], [3.72, 8.096, 4.481], [4.392, 6.369, 1.353], [5.186, 5.142, 6.131], [0.315, 9.213, 4.203], [0.748, 9.871, 8.722], [3.796, 6.989, 7.435], [7.404, 7.195, 0.917], [8.922, 9.452, 1.906], [8.364, 3.116, 4.54], [2.602, 1.374, 7.345], [0.176, 2.758, 1.081], [0.232, 4.013, 9.032], [10.401, 1.409, 9.275]], "Sn": [[10.238, 8.13, 8.899], [7.76, 9.002, 0.287], [4.298, 7.906, 2.596], [1.423, 3.814, 10.696], [10.294, 7.467, 5.172]]}}, "run_times": ["melt and quench on the learned potential PET-MAD-S 1.6 (with VASP's single points, to correct its pressure), 6 runs (100 atoms): 2,076 to 2,981 s each on 16 vCPUs (AMD EPYC, Intel Xeon).", "r²SCAN+rVV10 relaxation in VASP, 6 runs (100 atoms): 1,168 to 5,683 s each on 16 vCPUs (AMD EPYC, Intel Xeon).", "r²SCAN response to a field in VASP, 4 runs (100 atoms): 1,216 to 2,974 s each on 16 vCPUs (AMD EPYC, Intel Xeon).", "r²SCAN+rVV10 force constants in VASP, 4 runs (100 atoms): 1,084 to 1,680 s each on 16 vCPUs (AMD EPYC, Intel Xeon).", "r²SCAN+rVV10 elastic constants in VASP, 6 runs (100 atoms): 2,378 to 2,889 s each on 16 vCPUs (AMD EPYC, Intel Xeon).", "HSE06 levels in VASP, 4 runs (100 atoms): 181 to 375 s each on 16 vCPUs (AMD EPYC, Intel Xeon).", "r²SCAN optical spectrum in VASP, 4 runs (100 atoms): 1,348 to 3,085 s each on 16 vCPUs (AMD EPYC, Intel Xeon)."]}